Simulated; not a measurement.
{"formula": "BaPtZn2P", "space_group": "I4mm", "property": "plasma frequency and Fermi velocity", "method": {"name": "r²SCAN", "program": "The DFT code and BoltzTraP2 26.3.1", "known_error": "In our tests on 28 metals, its plasma frequencies missed the measured ones by 13% in the median and were mostly too high, most of all in the magnets Fe and FeSn, at 1.7 and 2.6 times the measured."}, "notes": ["BoltzTraP2 interpolated the bands from 180 irreducible k-points. The sums over the Fermi surface are at 300 K, without spin–orbit coupling. The plasma frequency is Drude's, unscreened. All electrons are taken to have one mean free path λ, which isn't calculated. Correlations that make electrons heavier are left out."], "structure": {"cell": {"a": 4.332, "c": 10.855}, "sites": [["Ba", "2a", 0, 0, 0], ["Pt", "2a", 0, 0, 0.3747], ["Zn", "4b", 0, 0.5, 0.2449], ["P", "2a", 0, 0, 0.601]], "relaxed_in": "r²SCAN", "starting_structure": "a calculated one from the Open Quantum Materials Database"}, "values": {"plasma_frequency_eV": 4.72, "rms_fermi_velocity_1e5_m_per_s": 7.5, "resistivity_times_mean_free_path_1e-16_ohm_m2": 16.8, "lowest_plasma_frequency_eV": 4.52, "highest_plasma_frequency_eV": 5.11, "resistivity_times_mean_free_path_along_best_axis_1e-16_ohm_m2": 15.0, "resistivity_times_mean_free_path_along_worst_axis_1e-16_ohm_m2": 17.8}, "ground_state": {"method": "r²SCAN", "program": "dft", "energy_above_hull_meV_per_atom": 100, "magnetic_order": "none"}, "notes_on_the_results": {"notes": ["The plasma frequency is 4.52 eV in the ab plane and 5.11 along c, with a root mean square of 4.72. On their own k-mesh, these sums have 0.31 states per eV and atom at the Fermi level.", "The resistivity times λ is 17.8 × 10⁻¹⁶ Ω m² in the ab plane and 15.0 along c, with a harmonic mean of 16.8."]}, "run_times": {"this_property": ["r²SCAN single point with band energies, 3 runs (5 atoms, 512 k-points): from 25 s (bands at 89 k-points) to 33 s (bands at 320 k-points) on 4 vCPUs, summing to 83 s.", "BoltzTraP2, band interpolation and Boltzmann transport, 2 runs (5 atoms, 3 bands): 8 s (89 irreducible k-points) and 10 s (180 irreducible k-points) on 4 vCPUs.", "Together these used 6.7 vCPU-minutes."]}}